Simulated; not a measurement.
{"formula": "Zn2Sn2AsP3", "space_group": "C2", "property": "surface energy and band edges", "of": {"face": "(1 1 0)", "terminations": ["As, with Sn at 0.80 Å beneath it as cut", "Zn, with P at 0.62 Å beneath it as cut"]}, "method": {"name": "r²SCAN on a slab", "program": "dft"}, "notes": ["The cut breaks 5.5 Zn–As (2.47 Å), 2.7 Sn–P (2.53 Å) and 2.7 Zn–P (2.38 Å) bonds per nm², for the two new faces together.", "The slab's two sides differ, so its energy and stress are their means, and any pair of numbers is in the order of the terminations.", "The slab is bare and stoichiometric. A learned potential (PET-OMat) chose its cut.", "The values leave out spin–orbit coupling."], "caution": "Some of these results are doubtful; see the notes after them.", "values": {"mean_surface_energy_J_per_m2": null, "ionisation_energy_eV": null, "electron_affinity_eV": null}, "structure": {"cell": {"a": 12.781, "b": 5.695, "c": 5.71, "beta": 116.55}, "sites": [["Zn", "4c", 0.1293, 0, 0.8695], ["Sn", "4c", 0.1256, 0.512, 0.379], ["As", "2a", 0, 0.229, 0], ["P", "2b", 0, 0.7797, 0.5], ["P", "4c", 0.2501, 0.2582, 0.7693]], "relaxed_in": "r²SCAN", "starting_structure": "a calculated one from the Open Quantum Materials Database", "slab": {"atoms": 32, "thickness_A": 20.4, "surface_cell": {"a": 5.71, "b": 7.0, "gamma": 114.1}}}, "ground_state": {"method": "r²SCAN", "program": "dft", "energy_above_hull_meV_per_atom": 3, "magnetic_order": "none"}, "notes_on_the_results": {"notes": ["As cut, the slab has an electric field inside, from a polar cut or from charge that passes between its sides, and it wasn't relaxed. Another termination of this face needn't have one. Such a field tilts a slab's levels, and makes its energy depend on its thickness. So its figures are unreliable, and none is given as a value.", "The remaining notes are on the crystal's structure and ground state.", "At its size, the gap in r²SCAN is typically 20 to 40% too narrow, by our tests, and can be under half the real one."], "on_the_method": {"known_error": "None applies, since it gives no value."}}, "run_times": {"this_property": ["The learned potential PET-OMat, first guess at the structure, which DFT may not use (8 atoms): 9 s on 4 vCPUs (Intel Xeon).", "The learned potential PET-OMat, screening and relaxations of candidate slabs, 4 runs (at most 128 atoms): from 48 s (1 face) to 3.5 min (15 faces) on 16 vCPUs (Intel Xeon), summing to 6.0 min.", "r²SCAN single point, 32 runs: from 14 s (16 atoms, 105 k-points) to 6.4 min (64 atoms, 48 k-points, cell with vacuum) on 16 vCPUs (AMD EPYC), summing to 49 min.", "r²SCAN single point, 3 runs: from 13 s (8 atoms, 175 k-points) to 54 s (16 atoms, 90 k-points) on 4 vCPUs (AMD EPYC), summing to 87 s.", "r²SCAN relaxation in a fixed cell, 12 runs (cell with vacuum): from 53 s (48 atoms, 8 k-points, 5 steps) to 5.2 min (64 atoms, 24 k-points, 7 steps) on 16 vCPUs (AMD EPYC), summing to 27 min.", "HSE06 single point with band energies (8 atoms, 75 k-points, bands at 3 k-points): 26 s on 16 vCPUs (Intel Xeon).", "r²SCAN single point with band energies, 2 runs (8 atoms, bands at 1 k-point): 11 s (75 k-points) and 14 s (5×5×5 k-mesh) on 4 vCPUs (AMD EPYC).", "r²SCAN single point with band energies, 3 runs (64 atoms, 15 k-points, cell with vacuum): from 1.9 min (bands at 18 k-points) to 2.8 min (bands at 22 k-points) on 16 vCPUs (AMD EPYC), summing to 6.9 min.", "HSE06 single point, 5 runs (48 atoms, 6 k-points, cell with vacuum): 39 min to 2.4 h each on 16 vCPUs (AMD EPYC), summing to 7.0 h.", "Together these used 136 vCPU-hours.", "These runs were for 7 cuts of its faces together."]}}